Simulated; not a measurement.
{"formula": "Nb2PS10", "space_group": "P2_12_12", "property": "dielectric response", "method": {"name": "r²SCAN perturbation theory for the field, and r²SCAN+rVV10 finite displacements for the vibrations, at 0 K", "program": "dft", "known_error": "In our tests against measurements, in r²SCAN, electronic permittivities over 5, in transition metals' compounds, were typically 16% too high (12 crystals), and static ones under 20 in those compounds were 13% off (10, mostly measured at room temperature)."}, "notes": ["The indices and the reflectance, at normal incidence, hold well below the gap and above the vibrations, and the polarisability is by Clausius and Mossotti's relation. A single permittivity is a mean over directions, and the single index and the reflectance follow from the mean electronic permittivity. The principal indices are listed lowest first, and the birefringence is their spread.", "Tensors have x along a and y in the plane of a and b, and a Born tensor is that of the atom at its site's listed position, with a row for each direction of the field. An element's sites are numbered in the structure's order.", "The listed frequencies are harmonic, at Γ and transverse, with each degenerate set given once. Stability away from Γ wasn't calculated.", "The static permittivity is for a cell that keeps its shape, so it leaves out any part from a piezoelectric strain.", "The remaining notes are on the crystal's structure and ground state.", "The gap in r²SCAN+rVV10 is typically 20 to 30% too narrow, by our tests."], "values": {"static_permittivity": 5.71, "electronic_permittivity": 5.17, "ionic_permittivity": 0.54, "refractive_index": 2.27, "principal_refractive_indices": [2.095, 2.116, 2.578], "birefringence": 0.482, "reflectance_below_the_gap": 0.151, "electronic_polarisability_Å3_per_formula_unit": 44.9, "static_permittivity_tensor": [[7.45, 0, 0], [0, 4.8, 0], [0, 0, 4.89]], "electronic_permittivity_tensor": [[6.64, 0, 0], [0, 4.39, 0], [0, 0, 4.48]], "born_charges_e": [{"site": "Nb1", "mean": 1.37, "tensor": [[2.39, 0.44, 0.25], [0.07, 0.69, -0.3], [0.43, -0.07, 1.03]]}, {"site": "Nb2", "mean": 1.42, "tensor": [[2.52, -0.35, 0.3], [0.12, 0.74, 0.43], [0.27, 0.1, 1.0]]}, {"site": "P", "mean": 2.59, "tensor": [[3.2, 0.12, 0.28], [-0.22, 2.56, 1.38], [-0.02, 0.34, 2.0]]}, {"site": "S1", "mean": -0.99, "tensor": [[-1.29, -0.08, -0.11], [0.02, -0.69, -0.39], [-0.03, -0.27, -1.0]]}, {"site": "S2", "mean": -0.35, "tensor": [[-1.02, -0.01, -0.02], [0, 0.05, -0.47], [0.05, -0.21, -0.08]]}, {"site": "S3", "mean": -0.62, "tensor": [[-1.48, -0.05, 0.01], [-0.01, -0.23, 0.32], [0.03, 0.01, -0.14]]}, {"site": "S4", "mean": -0.43, "tensor": [[-0.23, -0.04, -0.15], [0.17, -0.69, -0.43], [-0.09, -0.04, -0.36]]}, {"site": "S5", "mean": -1.1, "tensor": [[-1.34, 0.6, -0.09], [0.36, -0.65, 0.39], [-0.11, 0.14, -1.32]]}, {"site": "S6", "mean": -0.04, "tensor": [[-0.25, 0.2, -0.19], [0.26, -0.17, -0.5], [-0.22, -0.4, 0.3]]}, {"site": "S7", "mean": -0.35, "tensor": [[-0.48, -0.09, 0], [-0.14, -0.35, 0.6], [0.02, -0.02, -0.21]]}, {"site": "S8", "mean": -1.14, "tensor": [[-1.4, -0.67, -0.32], [-0.39, -0.75, -0.48], [-0.06, -0.13, -1.27]]}, {"site": "S9", "mean": -0.34, "tensor": [[-0.42, -0.06, -0.03], [-0.13, -0.39, 0.51], [0.02, -0.03, -0.2]]}, {"site": "S10", "mean": -0.03, "tensor": [[-0.2, 0.15, -0.24], [0.24, -0.13, -0.51], [-0.26, -0.32, 0.25]]}], "infrared_active_frequencies_cm-1": [24, 39, 47, 56, 67, 71, 76, 84, 86, 92, 103, 103, 107, 114, 115, 120, 121, 123, 127, 131, 132, 133, 136, 147, 149, 150, 150, 157, 158, 164, 169, 172, 176, 185, 187, 195, 198, 202, 204, 208, 215, 215, 226, 228, 232, 233, 234, 239, 244, 247, 249, 250, 251, 252, 253, 257, 258, 258, 262, 266, 266, 269, 274, 277, 280, 285, 289, 294, 294, 297, 298, 304, 304, 307, 310, 313, 314, 326, 326, 330, 330, 332, 336, 338, 340, 343, 356, 363, 363, 366, 370, 371, 405, 409, 409, 461, 509, 515, 533, 546, 547, 548, 554, 558, 558, 562, 564, 565, 570, 572, 579, 610, 620, 624], "permittivity_that_each_adds": [0.0, 0.0, 0.01, 0.01, 0.0, 0.0, 0.0, 0.0, 0.0, 0.0, 0.0, 0.0, 0.0, 0.0, 0.0, 0.01, 0.0, 0.0, 0.0, 0.0, 0.0, 0.0, 0.0, 0.0, 0.0, 0.0, 0.0, 0.0, 0.0, 0.0, 0.0, 0.0, 0.0, 0.0, 0.0, 0.0, 0.0, 0.0, 0.0, 0.01, 0.0, 0.0, 0.01, 0.0, 0.0, 0.0, 0.01, 0.0, 0.0, 0.0, 0.0, 0.0, 0.0, 0.01, 0.0, 0.0, 0.0, 0.0, 0.0, 0.01, 0.0, 0.0, 0.0, 0.0, 0.0, 0.02, 0.0, 0.03, 0.05, 0.0, 0.0, 0.0, 0.0, 0.0, 0.12, 0.0, 0.0, 0.0, 0.0, 0.0, 0.0, 0.0, 0.0, 0.0, 0.0, 0.0, 0.0, 0.0, 0.0, 0.01, 0.0, 0.0, 0.01, 0.0, 0.0, 0.0, 0.05, 0.0, 0.01, 0.0, 0.0, 0.0, 0.01, 0.01, 0.0, 0.0, 0.0, 0.0, 0.0, 0.0, 0.01, 0.06, 0.0, 0.0], "other_optical_frequencies_cm-1": [30, 44, 70, 72, 78, 84, 123, 130, 150, 158, 162, 181, 203, 212, 233, 236, 248, 252, 259, 261, 271, 273, 291, 296, 308, 313, 333, 336, 344, 353, 362, 410, 461, 533, 547, 556, 566, 577, 614], "highest_polar_longitudinal_frequency_cm-1": 624}, "structure": {"cell": {"a": 12.991, "b": 13.84, "c": 7.195}, "sites": [["Nb", "4c", 0.0827, 0.2457, 0.4394], ["Nb", "4c", 0.2093, 0.748, 0.4314], ["P", "4c", 0.0571, 0.6539, 0.1226], ["S", "4c", 0.0601, 0.6187, 0.3997], ["S", "4c", 0.0663, 0.8128, 0.6464], ["S", "4c", 0.0655, 0.8765, 0.3901], ["S", "4c", 0.0716, 0.5327, 0.9455], ["S", "4c", 0.0736, 0.2718, 0.0804], ["S", "4c", 0.1508, 0.357, 0.6815], ["S", "4c", 0.1704, 0.1074, 0.596], ["S", "4c", 0.1902, 0.7238, 0.0713], ["S", "4c", 0.2001, 0.3869, 0.4196], ["S", "4c", 0.2211, 0.1325, 0.3328]], "relaxed_in": "r²SCAN+rVV10", "starting_structure": "a measured one from the Crystallography Open Database"}, "ground_state": {"method": "r²SCAN+rVV10", "program": "dft", "energy_above_hull_meV_per_atom": 0, "magnetic_order": "none"}, "notes_on_the_results": {"notes": ["Light that passes straight through the layers has indices of 2.095 and 2.578, which differ by 0.482.", "For a field straight across the layers the static permittivity is 4.89. Of the 0.54 that the ions add to the mean permittivity, 0.12 comes from the vibration at 310 cm⁻¹ (kinetic energy 51% Nb and 49% S), 0.06 from that at 610 cm⁻¹ (61% P and 38% S) and 0.05 from that at 294 cm⁻¹ (90% S). The polar vibrations' mean frequency, weighted by what each adds and taken over inverse squares, is 293 cm⁻¹. That leaves out those under 107 cm⁻¹, which together add only 0.03.", "The lowest optical vibration's kinetic energy is 59% S and 36% Nb, and the highest one's 63% P and 37% S."]}, "run_times": {"this_property": ["r²SCAN+rVV10 finite-difference Γ-point phonons with their ground state (52 atoms, 16 k-points): 20 min on 16 vCPUs (AMD EPYC).", "r²SCAN DFPT permittivity and Born charges with their ground state (52 atoms, 16 k-points, further k-points of its own for the field's response): 6 s on one H100 GPU.", "Together these used 5.3 vCPU-hours and 6 s of an H100."]}}